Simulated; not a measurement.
{"formula": "RbTiO(PO4)", "space_group": "Pna2_1", "property": "the elastic constants, and the bulk, shear and Young's moduli, in a hybrid", "method": {"name": "small strains in a hybrid, starting from the crystal as relaxed in HSEsol", "program": "dft", "run_in": "HSEsol", "as_run": ["The DFT code strained the relaxed crystal in HSEsol. Its stresses are corrected for a coarse k-mesh by runs of r²SCAN."], "in_general": "The crystal is strained slightly along each independent direction, in the hybrid that relaxed it and its own magnetic order. Each cell's atoms are relaxed on a coarse k-mesh, and r²SCAN's change of stress on a fine one corrects for that, except in a magnetic or correlated insulator, or where a strain nearly closes r²SCAN's gap. The moduli are Hill's means at 0 K. The DFT code relaxes the crystal and each strained cell's atoms, and gives the stresses. Our own scripts combine them and fit the constants."}, "notes": ["The DFT code strained the relaxed crystal in HSEsol. Its stresses are corrected for a coarse k-mesh by runs of r²SCAN."], "values": {"bulk_modulus_in_GPa": 94, "shear_modulus_in_GPa": 58, "Young's_modulus_in_GPa": 145}, "structure": {"cell": {"a": 12.868, "b": 6.461, "c": 10.477}, "sites": [["Rb", "4a", 0.1065, 0.1912, 0], ["Rb", "4a", 0.1184, 0.7823, 0.2499], ["Ti", "4a", 0.1289, 0.4991, 0.5658], ["Ti", "4a", 0.2467, 0.7626, 0.8153], ["P", "4a", 0.0005, 0.3364, 0.3106], ["P", "4a", 0.18, 0.0029, 0.5583], ["O", "4a", 0.0145, 0.4822, 0.423], ["O", "4a", 0.014, 0.5367, 0.6876], ["O", "4a", 0.0953, 0.8023, 0.8321], ["O", "4a", 0.0983, 0.2036, 0.2901], ["O", "4a", 0.1135, 0.1934, 0.5863], ["O", "4a", 0.1138, 0.8125, 0.529], ["O", "4a", 0.2212, 0.4586, 0.4287], ["O", "4a", 0.2227, 0.5517, 0.6815], ["O", "4a", 0.2488, 0.4595, 0.1726], ["O", "4a", 0.249, 0.5428, 0.9424]], "relaxed_in": "HSEsol", "starting_structure": "a measured one from the Crystallography Open Database"}, "notes_on_the_results": {"notes": ["Elastic constants in GPa (atoms relaxed under strains of about 1%, x along a and y in the plane of a and b): C₁₁ = 176, C₁₂ = 46.4, C₁₃ = 51.5, C₂₂ = 174, C₂₃ = 59.8, C₃₃ = 181, C₄₄ = 60.4, C₅₅ = 58.8, C₆₆ = 49.8.", "A polycrystal, by Hill's mean: bulk modulus 94.0 GPa, shear modulus 58.4 GPa, Young's modulus 145 GPa, Poisson's ratio 0.24.", "Held at the hybrid's lattice and not its own, and with its atoms relaxed, r²SCAN gives a bulk modulus of 99.9 GPa and a shear modulus of 58.3 GPa."]}, "run_times": {"this_calculation": ["r²SCAN relaxation in a fixed cell for the elastic constants, 7 runs (64 atoms, 24 k-points): from 85 s (7 steps) to 2.8 min (8 steps) on 16 vCPUs, summing to 16 min.", "HSEsol relaxation in a fixed cell for the elastic constants, 6 runs (64 atoms, 2 k-points): from 9.2 min (8 steps) to 25 min (9 steps) on 16 vCPUs, summing to 98 min.", "r²SCAN single point for the elastic constants, 6 runs (64 atoms, 2 k-points): 19 to 22 s each on 4 vCPUs (AMD EPYC), summing to 2.1 min.", "r²SCAN single point for the elastic constants, 6 runs (64 atoms, 24 k-points): 21 to 72 s each on 16 vCPUs, summing to 3.4 min.", "Together these used 31 vCPU-hours."]}}